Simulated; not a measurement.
{"formula": "SiI4", "space_group": "Pa-3", "property": "relaxed structure and ground state", "method": {"name": "HSE06", "program": "VASP 6.6.1", "in_general": "The crystal is relaxed with density functional theory in VASP, a plane-wave PAW code, using HSE06, a hybrid functional with a quarter of exact exchange at short range, with spin. DFT starts from a learned potential's guess (PET-MAD or PET-OMat) where that lies near the starting structure, and from the starting structure too where the guess goes far. A few collinear magnetic orders are tried wherever a moment survives, and the relaxation keeps the starting symmetry unless such an order lowers it. All this is at 0 K, for perfectly ordered crystals, without zero-point energy, spin–orbit coupling, a Hubbard U or long-range dispersion forces. VASP gives the energies, forces and stresses, and our own optimiser moves the atoms and the cell, with the stress corrected for the finite cutoff."}, "caution": "Some of these results are doubtful; see the notes after them.", "values": {"volume_Å3_per_atom": 56.46, "density_g_per_cm3": 3.15, "formation_energy_eV_per_atom": -0.461, "magnetic_order": "none"}, "structure": {"cell": {"a": 13.12}, "sites": [["Si", "8c", 0.1345, 0.1345, 0.1345], ["I", "8c", 0.2413, 0.2413, 0.2413], ["I", "24d", 0.0157, 0.2407, 0.0396]], "relaxed_in": "HSE06", "starting_structure": "a measured one from the Crystallography Open Database", "before_relaxation": {"space_group": "Pa-3", "cell": {"a": 11.98}, "sites": [["Si", "8c", 0.1307, 0.1307, 0.1307], ["I", "8c", 0.2471, 0.2471, 0.2471], ["I", "24d", 0.0081, 0.248, 0.02]]}}, "measured": ["Measured at an unlisted temperature: a = 11.980 Å (Monatshefte für Chemie 131, 813, 2000; COD 1525681). The relaxed volume is 31.4% larger. In the measured cell, the relaxed fractional coordinates put every atom within 0.27 Å of its measured place."], "notes_on_the_results": {"notes": ["Relaxed SiI₄: space group Pa-3, 40 atoms in the primitive cell, 56.46 Å³ per atom, 3.15 g/cm³", "Neighbours: Si has 4 I at 2.43 Å [SiI₄ tetrahedron]. I1 has 1 Si at 2.43 Å. I2 has 1 Si at 2.43 Å.", "The strongest bonds, judged by their lengths, form separate SiI₄ groups, and the shortest contact between those is I–I at 4.61 Å.", "Formation energy: −0.461 eV per atom, from Si (space group Fd-3m) and solid I₂ (space group Cmce).", "Magnetism: no moments.", "r²SCAN had relaxed the crystal to 46.58 Å³ per atom.", "Band gap (HSE06): no result, since the search for the band edges couldn't be completed."], "on_the_method": {"caveats": ["Its layers, chains or molecules are all but unbound in this functional, so its volume probably depends on where the relaxation stopped."]}}, "run_times": {"this_calculation": ["VASP, r²SCAN single point (40 atoms, 4 k-points, spin-polarised, light settings): 14 min on 4 vCPUs (AMD EPYC).", "VASP, r²SCAN single point, 2 runs (40 atoms): 2.7 min (1 k-point) and 7.6 min (3×3×3 k-mesh) on 16 vCPUs.", "The learned potential PET-OMat, finite-difference Hessian to precondition DFT's relaxation, 4 runs (40 atoms): 8 to 11 s each on 4 vCPUs, summing to 37 s.", "VASP, r²SCAN relaxation, 2 runs (40 atoms): 17 min (4 k-points, 4 steps) and 27 min (3×3×3 k-mesh, 3 steps) on 16 vCPUs.", "VASP, HSE06 relaxation, 2 runs (40 atoms, 1 k-point): 29 min (3 steps) and 97 min (8 steps) on 32 vCPUs (AMD EPYC).", "VASP, r²SCAN single point with band energies (40 atoms, 4 k-points, bands at 8 k-points): 16 min on 16 vCPUs (Intel Xeon).", "Together these used 87 vCPU-hours."]}}